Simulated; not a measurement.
{"material": "LaGe2", "space_group": "I4_1/amd (141)", "method": "Plane-wave PAW DFT in our DFT code, on a perfect, fully ordered crystal, which may really be disordered, or stable only at another pressure or temperature. The main method, r²SCAN, relaxed it at 0 K within its space group, and searched its primitive cell for a lower electronic or magnetic state. Its Fermi surface is in r²SCAN, PBEsol, LAK (the meta-GGA of Lebeda, Aschebrock and Kümmel), HSE06 and r²SCAN with spin–orbit coupling, all from that structure and any moments, with no further search. Spin–orbit coupling is left out unless it's named. The interpolated bands were cut into sheets at a row of energies, for a thermal mean at 295 K, and Chambers's formula was summed over the electrons' semiclassical orbits on them, without magnetic breakdown. Except in any section on phonons, the scattering isn't calculated. Every state is assumed to have either the same mean free path λ or the same relaxation time, whose size then cancels from the weak-field Hall coefficient. In LAK and r²SCAN with spin–orbit coupling the sheets are the program's coarser ones, since the run with the usual ones failed. The Hall tensors for assumed scattering in LAK and r²SCAN with spin–orbit coupling, at 295 K, and any bands' parts of them, come instead from further runs, in which our own code summed the weak-field limit of Chambers's formula over the sheets' triangles, with no orbits. Those sheets were cut at the usual accuracy, though in LAK and r²SCAN with spin–orbit coupling without the program's optional refinement.", "definitions": "The Hall tensor R is that of E = (R B) × J, and is negative for electrons. Its mean is a third of its trace. The Hall density is 1/|eR|, from that mean, and counts the carriers only for a single round pocket. ρλ is the resistivity times an equal path, and its mean is that of the mean conductivity. The Hall mobility is the size of the mean R over the mean resistivity, so in an anisotropic metal it mixes directions. It's left out where the anisotropy is extreme, or puts it above the mobility for every choice of axes. The ballistic conductance is per area of the named plane. x lies along a, y in the plane of a and b, and z at right angles to both.", "tests": "Our tests, as shares of a Hall tensor's largest component (or of 0.5e-10 m³/C, if that is more), for assumed scattering: in the main method, finer meshes and sheets moved about 4,000 metals' tensors at 0 K by a median 0.3%, about one in 100 by over 10%, and the worst by 56%. Our own sum over the triangles stands in for the orbits where the usual sheets failed, where ρλ differs over tenfold between directions, or where the tensors at 0 and 295 K lie very far apart. In PBEsol, VASP with BoltzTraP2 repeated 131 cells of up to 8 atoms within a median 2.5% for equal paths and 5% for equal times, though a tenth were over about 20% off, and the worst 73%. The finer settings moved the mean transverse magnetoresistance at 100 T nm by a median 0.3% of itself and up to 20%, where it's over 0.001%. HSE06's k-mesh is twice as coarse as the others', and neither it nor the phonons' meshes were tested.", "lab_check": "Our Hall coefficients missed their lab check, which was fixed beforehand for equal paths. In 15 nonmagnetic compounds at room temperature, two of them silicides and none an aluminide, the main method's differed from the measured ones by a median 59%, with one sign wrong, and 5 of 14 elements' signs were wrong too. For equal times the compounds' differed by 57%, with no sign wrong. With the phonons' own scattering they differed by 39%, with no sign wrong, in the 14 that gave a value. Most of the measurements are of films or were read off figures, and three doubtful ones were left out. Other studies of three of our worst misses, which we looked for only afterwards, differ from those used by up to tenfold and lie nearer to ours, so these figures may overstate our errors up to twofold.", "with_the_phonons'_scattering": "Its phonons weren't calculated, so its stability is unchecked too.", "Hall_coefficient_at_295_K_for_assumed_scattering_1e-10_m3_C": {"r²SCAN": {"equal_mean_free_paths": {"field along a": -3.02, "field along c": -11.9, "mean": -5.98}, "equal_relaxation_times": {"field along a": -1.94, "field along c": -8.35, "mean": -4.07}}, "PBEsol": {"equal_mean_free_paths": {"field along a": -3.88, "field along c": -12.6, "mean": -6.77}, "equal_relaxation_times": {"field along a": -2.57, "field along c": -9.64, "mean": -4.93}}, "LAK": {"equal_mean_free_paths": {"field along a": -2.4, "field along c": -10.9, "mean": -5.22}, "equal_relaxation_times": {"field along a": -1.71, "field along c": -7.69, "mean": -3.7}}, "HSE06": {"equal_mean_free_paths": {"field along a": -3.25, "field along c": -12.0, "mean": -6.17}, "equal_relaxation_times": {"field along a": -2.65, "field along c": -9.53, "mean": -4.94}}, "r²SCAN with spin–orbit coupling": {"equal_mean_free_paths": {"field along a": -3.35, "field along c": -12.1, "mean": -6.26}, "equal_relaxation_times": {"field along a": -2.0, "field along c": -7.55, "mean": -3.85}}}, "its_mean_for_equal_paths": {"sign": "All 5 methods with a value have it negative, though they share that assumption.", "range_across_methods_1e-10_m3_C": 1.55, "as_percent_of_their_mean_size": 25.0}, "from_that_mean": {"r²SCAN": {"sign": "as of electrons", "Hall_density_1e22_per_cm3": 1.04, "Hall_density_per_atom": 0.252, "Hall_mobility_for_each_nm_of_path_cm2_V_s": 3.15}, "PBEsol": {"sign": "as of electrons", "Hall_density_1e22_per_cm3": 0.921, "Hall_density_per_atom": 0.222, "Hall_mobility_for_each_nm_of_path_cm2_V_s": 3.58}, "LAK": {"sign": "as of electrons", "Hall_density_1e22_per_cm3": 1.2, "Hall_density_per_atom": 0.288, "Hall_mobility_for_each_nm_of_path_cm2_V_s": 2.91}, "HSE06": {"sign": "as of electrons", "Hall_density_1e22_per_cm3": 1.01, "Hall_density_per_atom": 0.244, "Hall_mobility_for_each_nm_of_path_cm2_V_s": 3.31}, "r²SCAN with spin–orbit coupling": {"sign": "as of electrons", "Hall_density_1e22_per_cm3": 0.997, "Hall_density_per_atom": 0.241, "Hall_mobility_for_each_nm_of_path_cm2_V_s": 3.23}}, "by_band_in_r²SCAN_for_equal_paths": {"about": "The bands near the Fermi level, upwards in energy, but for those with next to no part. Two that a screw axis sticks together on a face of the zone count as one.", "bands": [{"percent_of_the_conductivity": 40.8, "part_of_the_mean_Hall_coefficient_1e-10_m3_C": 5.06}, {"percent_of_the_conductivity": 59.2, "part_of_the_mean_Hall_coefficient_1e-10_m3_C": -11.0}, {"percent_of_the_conductivity": 0.0, "part_of_the_mean_Hall_coefficient_1e-10_m3_C": -0.007}]}, "magnetoresistance": {"about": "The rise of the resistivity in a field, in % and to no finer than 0.001, for equal paths. It depends only on the field times the path. A mean is over fields and currents along x, y and z. These values have no lab check.", "transverse_mean": {"r²SCAN": {"100 T nm": 3.4, "1000 T nm": 84.0}, "PBEsol": {"100 T nm": 3.5, "1000 T nm": 89.0}, "LAK": {"100 T nm": 3.1, "1000 T nm": 80.0}, "HSE06": {"100 T nm": 3.2, "1000 T nm": 85.0}, "r²SCAN with spin–orbit coupling": {"100 T nm": 3.1, "1000 T nm": 83.0}}, "longitudinal_mean": {"r²SCAN": {"100 T nm": 1.9, "1000 T nm": 30.0}, "PBEsol": {"100 T nm": 1.9, "1000 T nm": 31.0}, "LAK": {"100 T nm": 1.8, "1000 T nm": 30.0}, "HSE06": {"100 T nm": 1.9, "1000 T nm": 33.0}, "r²SCAN with spin–orbit coupling": {"100 T nm": 1.7, "1000 T nm": 28.0}}, "in_r²SCAN_at_100_T_nm": {"field along x": {"current along x": 2.2, "current along y": 3.1, "current along z": 3.7}, "field along y": {"current along x": 3.1, "current along y": 2.2, "current along z": 3.7}, "field along z": {"current along x": 3.3, "current along y": 3.3, "current along z": 1.4}}}, "Fermi_surface": {"r²SCAN": {"rho_lambda_1e-16_ohm_m2": {"along a": 20.8, "along c": 16.1, "mean": 19.0}, "mean_speed_1e5_m_s": 7.0, "ballistic_conductance_1e15_S_m2": {"(001)": 0.414, "(100)": 0.348, "(110)": 0.377, "(101)": 0.361, "(111)": 0.383}}, "PBEsol": {"rho_lambda_1e-16_ohm_m2": {"along a": 20.7, "along c": 16.2, "mean": 18.9}, "mean_speed_1e5_m_s": 6.57, "ballistic_conductance_1e15_S_m2": {"(001)": 0.413, "(100)": 0.353, "(110)": 0.377, "(101)": 0.365, "(111)": 0.382}}, "LAK": {"rho_lambda_1e-16_ohm_m2": {"along a": 19.9, "along c": 15.0, "mean": 18.0}, "mean_speed_1e5_m_s": 7.39, "ballistic_conductance_1e15_S_m2": {"(001)": 0.441, "(100)": 0.365, "(110)": 0.395, "(101)": 0.38, "(111)": 0.402}}, "HSE06": {"rho_lambda_1e-16_ohm_m2": {"along a": 20.7, "along c": 15.6, "mean": 18.7}, "mean_speed_1e5_m_s": 8.24, "ballistic_conductance_1e15_S_m2": {"(001)": 0.427, "(100)": 0.353, "(110)": 0.379, "(101)": 0.367, "(111)": 0.386}}, "r²SCAN with spin–orbit coupling": {"rho_lambda_1e-16_ohm_m2": {"along a": 21.2, "along c": 16.5, "mean": 19.4}, "mean_speed_1e5_m_s": 6.91, "ballistic_conductance_1e15_S_m2": {"(001)": 0.404, "(100)": 0.341, "(110)": 0.37, "(101)": 0.353, "(111)": 0.375}}}, "at_0_K": {"Hall_coefficient_1e-10_m3_C": {"r²SCAN": {"equal_mean_free_paths": {"field along a": -3.68, "field along c": -14.7, "mean": -7.35}, "equal_relaxation_times": {"field along a": -2.08, "field along c": -9.16, "mean": -4.44}}}, "largest_change_of_a_component_with_finer_meshes_and_sheets_in_r²SCAN": {"equal_mean_free_paths": {"1e-10_m3_C": 0.004, "percent_of_the_largest_component": 0.0}, "equal_relaxation_times": {"1e-10_m3_C": 0.006, "percent_of_the_largest_component": 0.1}}}, "copper_calculated_likewise": {"Hall_coefficient_at_295_K_1e-10_m3_C": {"with_the_phonons'_scattering": {"r²SCAN": -0.399, "PBEsol": -0.389, "RPBE": -0.477}, "equal_mean_free_paths": {"r²SCAN": -0.357, "PBEsol": -0.358, "LAK": -0.35, "HSE06": -0.375}, "equal_relaxation_times": {"r²SCAN": -0.452, "PBEsol": -0.453, "LAK": -0.444, "HSE06": -0.472}}, "transverse_magnetoresistance_at_100_T_nm_percent": {"r²SCAN": 0.027, "PBEsol": 0.027, "LAK": 0.027, "HSE06": 0.028}}, "structure_in_r²SCAN": {"conventional_cell": {"lengths_A": [4.3358, 4.3358, 15.4039], "angles_deg": [90.0, 90.0, 90.0]}, "primitive_vectors_A": [[-2.1679, 2.1679, 7.7019], [2.1679, -2.1679, 7.7019], [2.1679, 2.1679, -7.7019]], "fractional_sites": [["La", 0.75, 0.25, 0.5], ["La", 0.0, 0.0, 0.0], ["Ge", 0.4176, 0.4176, 0.0], ["Ge", 0.1676, 0.6676, 0.5], ["Ge", 0.3324, 0.8324, 0.5], ["Ge", 0.5824, 0.5824, 0.0]]}, "run_times": ["r²SCAN relaxation of the crystal, with a search for lower electronic states, in our DFT code (6 atoms): 335 s on 32 vCPUs (AMD EPYC).", "r²SCAN Fermi sheets at 295 K, with their orbits in a magnetic field, in our DFT code (6 atoms): 789 s on 16 vCPUs (Intel Xeon).", "r²SCAN Fermi sheets at 0 K, with their orbits in a magnetic field, in our DFT code, 2 runs (6 atoms): 41 to 92 s each on 16 vCPUs (AMD EPYC).", "PBEsol Fermi sheets at 295 K, with their orbits in a magnetic field, in our DFT code (6 atoms): 245 s on 16 vCPUs (Intel Xeon).", "LAK Fermi sheets at 295 K, with their orbits in a magnetic field, in our DFT code, in which at least one calculation stopped for want of memory: 173 s on 16 vCPUs (AMD EPYC 9755).", "LAK Fermi sheets at 295 K, with their orbits in a magnetic field, in our DFT code (6 atoms): 66 s on 16 vCPUs (Intel Xeon).", "HSE06 Fermi sheets at 295 K, with their orbits in a magnetic field, in our DFT code (6 atoms): 249 s on 16 vCPUs (Intel Xeon).", "r²SCAN with spin–orbit coupling Fermi sheets at 295 K, with their orbits in a magnetic field, in our DFT code, in which at least one calculation stopped for want of memory: 490 s on 16 vCPUs (Intel Xeon).", "r²SCAN with spin–orbit coupling Fermi sheets at 295 K, with their orbits in a magnetic field, in our DFT code (6 atoms): 118 s on 16 vCPUs (Intel Xeon).", "LAK Fermi sheets at 295 K, for the sum over their triangles, in our DFT code (6 atoms): 78 s on 16 vCPUs (Intel Xeon).", "r²SCAN with spin–orbit coupling Fermi sheets at 295 K, for the sum over their triangles, in our DFT code (6 atoms): 102 s on 16 vCPUs (AMD EPYC)."]}